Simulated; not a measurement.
{"formula": "ScMn2Ni9", "space_group": "P4/mmm", "property": "magnetocrystalline anisotropy and orbital moments", "method": {"name": "r²SCAN with spin–orbit coupling, in the projected form, by second variation, summed by tetrahedra", "program": "dft", "known_error": "On 20 ferromagnetic metals in our tests, given their measured structures and orders, it had the measured easy direction for 16 and the anisotropy constant within a factor of two for 10, but another order can reverse its sign. r²SCAN has no unique form for spins that can tilt. On 60 random magnets with small cells, in the DFT code but with smearing, older PAW data and coarser k-meshes, the spin–orbit part in its multicollinear form, which we trust less, differed from the projected form's by a median of 21%, and had the other sign for 6. In the projected form, second variation came within 10% of self-consistent runs for 56 of the 58 of those that had both."}, "notes": ["The anisotropy is for 0 K, and includes the dipolar energy. We haven't tested the orbital moments against measurements.", "An element's sites are numbered as they come in the structure.", "The remaining notes are on the crystal's structure and ground state.", "r²SCAN can give a metal moments that are too large, or that the real one lacks, and can choose the wrong order."], "values": {"anisotropy_constant_MJ_per_m3": -0.18, "anisotropy_energy_meV_per_magnetic_atom": -0.016, "easy_plane_at_right_angles_to": "c", "direction_is_clear_of_the_k_point_error": true, "field_that_turns_it_out_of_the_plane_T": 0.47, "spin_magnetisation_T": 0.97, "orbital_moments_μB": {"spins along c": {"Mn": 0.013, "Ni1": 0.012, "Ni2": 0.039, "Ni3": 0.035, "Ni4": 0.029}, "spins along a": {"Mn": 0.012, "Ni1": 0.016, "Ni2": 0.038, "Ni3": 0.035, "Ni4": 0.027}}}, "structure": {"cell": {"a": 3.595, "c": 10.758}, "sites": [["Sc", "1a", 0, 0, 0], ["Mn", "2g", 0, 0, 0.3386], ["Ni", "1c", 0.5, 0.5, 0], ["Ni", "2e", 0, 0.5, 0.5], ["Ni", "2h", 0.5, 0.5, 0.3367], ["Ni", "4i", 0, 0.5, 0.1763]], "relaxed_in": "r²SCAN", "starting_structure": "a calculated one from the Alexandria database"}, "ground_state": {"method": "r²SCAN", "program": "dft", "energy_above_hull_meV_per_atom": 30, "magnetic_order": "ferromagnetic"}, "notes_on_the_results": {"notes": ["Spin–orbit coupling is added to the collinear state by second variation. In r²SCAN the spin moments within atomic spheres are Sc −0.15, Mn 3.57, Ni1 0.26, Ni2 0.76, Ni3 0.69, Ni4 0.53 μB. The magnetic atoms are taken to be those of Mn, Ni2, Ni3 and Ni4.", "The spins lie in the plane at right angles to c. Along c they cost 0.0156 meV per magnetic atom more, so K = −0.180 MJ/m³, to within about 0.018 from the k-points and how they are summed.", "In meV per magnetic atom, the energy along a less that along c is made of −0.0019 from spin–orbit coupling in second variation with smearing, −0.0018 from removing the smearing and −0.0119 from the dipolar fields between the atoms (without a sample's shape). Half the change in each element's spin–orbit energy is Sc +0.0007, Mn +0.0022, Ni −0.0053. That splits what two elements cause together equally between them, and would add up to the first part if second order were exact. The shares leave out what removing the smearing adds, so they are at best a rough guide to which element causes the anisotropy.", "Orbital moments are means over a site's atoms, projected on orthogonalised (Löwdin) atomic orbitals, in second variation, and positive where parallel to the atom's spin.", "As a magnet it has no easy axis, and so no magnetic hardness.", "The dipolar part is summed over the spin density of the run without spin–orbit coupling. It leaves out each atom's field on itself, taking an atom to be all the points that lie nearest to it.", "In its projected form, r²SCAN sees the spin density only along the direction that is being tested, so a tilt of the spins away from that direction has no exchange field.", "The finest k-mesh has 2,304 points. The directions' energies are summed on it by tetrahedra, which have no smearing but converge more slowly with the k-mesh. The density, the spin and orbital moments and the elements' shares have a Gaussian smearing of 0.1 eV. The PAW data and the cutoff, of 528 eV, are the defaults of the DFT code."]}, "run_times": {"this_property": ["r²SCAN single point (12 atoms, 288 k-points, spin-polarised): 36 s on 4 vCPUs (Intel Xeon).", "NumPy and SciPy, dipolar sum over the spin density: 7 s on 4 vCPUs (Intel Xeon).", "r²SCAN single point with force-theorem magnetic anisotropy, continued from the converged state (12 atoms, 288 k-points, 2,304-point k-mesh for the non-self-consistent bands, spin-polarised): 5.3 min on 4 vCPUs (Intel Xeon).", "Together these used 24 vCPU-minutes."]}}